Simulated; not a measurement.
{"formula": "MgVO3", "space_group": "Cmcm", "property": "surface energy and band edges", "of": {"face": "(1 1 1)", "termination": "O, with O at 0.09 Å and MgV at 0.30 Å beneath it as cut"}, "method": {"name": "r²SCAN+U (U = 1 eV on V) on a slab", "program": "dft", "known_error": "Magnets with a gap are untested, and on ten faces of other crystals ionisation energies were on average 0.8 eV too low in r²SCAN and 0.4 eV off in HSE06, and up to 1.7 and 1.1 too low. No slab in those tests had a U."}, "notes": ["The slab was started in the crystal's magnetic order, and no other was tried at the face.", "The band edges are the crystal's own, and leave out the face's states in the gap.", "The moments are sizes, for each element's outermost atoms, however deep those lie. Each is within a sphere whose radius is about 0.4 of its atom's shortest bond, so a change in that bond at the face changes the value by that alone.", "The cut breaks 5.0 Mg–O (2.04 Å) and 5.0 V–O (1.94 Å) bonds per nm², for the two new faces together.", "The slab is bare and stoichiometric. A learned potential (PET-OMat) chose its cut and starting positions, from which r²SCAN+U relaxed it, with its middle held. A reconstruction may have been missed.", "The remaining notes are on the crystal's structure and ground state.", "r²SCAN+U can choose the wrong magnetic order, or give one to a crystal that really has none.", "A U can give moments to a compound with one d electron that really has none, as it does the metal SrVO₃, and VO₂, whose ions really pair."], "caution": "Some of these results are doubtful; see the notes after them.", "structure": {"cell": {"a": 5.258, "b": 10.106, "c": 5.228}, "sites": [["Mg", "4c", 0, 0.0744, 0.25], ["V", "4c", 0, 0.4294, 0.25], ["O", "4c", 0, 0.2662, 0.25], ["O", "8e", 0.2623, 0, 0]], "relaxed_in": "r²SCAN+U (U = 1 eV on V)", "starting_structure": "a calculated one from the Materials Project", "slab": {"atoms": 100, "thickness_A": 17.4, "surface_cell": {"a": 7.73, "b": 10.73, "gamma": 105.8}}}, "values": {"surface_energy_J_per_m2": 0.84, "ionisation_energy_eV": 5.11, "electron_affinity_eV": 2.58, "gap_at_face_eV": 1.96, "filled_surface_states_above_valence_top_eV": 0.16, "empty_surface_states_below_conduction_bottom_eV": 0.41, "tensile_surface_stress_averaged_over_directions_N_per_m": 1.2, "outer_atoms_move_out_from_slab_middle_A": {"O": -0.03}, "moment_within_spheres_of_topmost_atoms_μB": {"V": 0.67}, "their_moment_within_spheres_in_the_crystal_μB": {"V": 0.72}}, "ground_state": {"method": "r²SCAN+U", "program": "dft", "energy_above_hull_meV_per_atom": 0, "magnetic_order": "antiferromagnetic", "kind_of_order_is_decided_in_this_method": false}, "notes_on_the_results": {"notes": ["A calculation of the band edges in HSE06 failed.", "In the slab's middle, the orbitals that have a U started from the crystal's own filling. Near its faces they went on from a thinner slab's, which had started from that too. The free atoms were slightly shaken. Some or all of the outer V ions ended in another filling than the crystal's. The outer ions' other fillings weren't searched, and one may lie lower.", "The remaining notes are on the crystal's structure and ground state.", "The magnetic order is undecided, since the lowest states are too close to rank with confidence.", "The gap depends on the order: in r²SCAN+U and on the same k-points, another state, with a net moment of 1.0 μB per formula unit, has a gap that is 0.14 eV narrower."]}, "run_times": {"this_property": ["The learned potential PET-OMat, first guess at the structure, which DFT may not use (20 atoms): 9 s on 4 vCPUs (AMD EPYC).", "The learned potential PET-OMat, screening and relaxations of candidate slabs, 5 runs: from 6 s (at most 96 atoms) to 7.5 min (at most 200 atoms, 5 faces) on 16 vCPUs (AMD EPYC), summing to 16 min.", "r²SCAN+U relaxation in a fixed cell, 9 runs (spin-polarised): from 18 s (20 atoms, 40 k-points, 5 steps) to 8.1 min (180 atoms, 4 k-points, cell with vacuum, 6 steps) on 16 vCPUs, summing to 23 min.", "r²SCAN+U single point, 2 runs (20 atoms, spin-polarised): 13 s (42 k-points) and 15 s (40 k-points) on 4 vCPUs (AMD EPYC).", "r²SCAN+U single point, 10 runs (spin-polarised): from 14 s (20 atoms, 52 k-points) to 3.8 min (180 atoms, 4 k-points, cell with vacuum) on 16 vCPUs (AMD EPYC), summing to 12 min.", "r²SCAN+U single point with band energies, 3 runs (spin-polarised, cell with vacuum): from 3.1 min (80 atoms, 8 k-points, bands at 22 k-points) to 11 min (180 atoms, 4 k-points, bands at 14 k-points) on 16 vCPUs (AMD EPYC), summing to 18 min.", "r²SCAN+U single point with band energies (20 atoms, 24 k-points, bands at 1 k-point, spin-polarised): 10 s on 4 vCPUs (AMD EPYC).", "HSE06 single point with band energies (20 atoms, 24 k-points, bands at 3 k-points, spin-polarised): 36 s on 16 vCPUs (Intel Xeon).", "HSE06 single point, unfinished (60 atoms, 4 k-points, spin-polarised, cell with vacuum): 10 h on 16 vCPUs (AMD EPYC).", "HSE06 single point, 2 runs (spin-polarised, cell with vacuum): 25 min (120 atoms, 1 k-point) and 70 min (60 atoms, 6 k-points) on 16 vCPUs (AMD EPYC).", "Together these used 204 vCPU-hours.", "These runs were for 3 cuts of its faces together."]}}